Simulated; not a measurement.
{"formula": "CsGdMgTe3", "space_group": "Cmcm", "property": "refractive index and optical absorption", "method": {"name": "r²SCAN+rVV10 by independent particles, moved to HSE06's gap, without excitons, local fields, phonons or spin–orbit coupling", "program": "dft", "known_error": "We have no test on magnets, and in our tests on 54 other crystals with direct gaps over 1.2 eV, it missed the refractive index measured below the gap by 3% on average."}, "notes": ["In a magnet one shift for all transitions is crude, and those within an ion's own shell, which colour many such crystals, are missing. If p, d or f levels of Te form a band edge, spin–orbit coupling mixes them, which can brighten a weak or forbidden transition, though not one that parity forbids, and can shrink the spread between polarisations. r²SCAN+rVV10 misplaces the f levels of Gd, so the transitions from or to them are unreliable.", "Spin–orbit coupling, which is left out, narrows the band gap by an estimated 0.35 eV, and may move the onsets by as much. A solar cell's efficiency could be far from this one.", "The onsets share the error of HSE06's gap. In our tests on 150 semiconductors to which it gave 1 to 4 eV, HSE06 missed the measured gap by 0.3 eV on average, and was up to about 1 eV too narrow in ionic ones.", "The remaining notes are on the crystal's structure and ground state.", "The gap in r²SCAN+rVV10 is typically 20 to 30% too narrow, by our tests.", "With spin–orbit coupling a gap in r²SCAN+rVV10 is usually too narrow, so it needn't be nearer the real one than the gap without.", "r²SCAN+rVV10 can choose the wrong magnetic order, or give one to a crystal that really has none."], "caution": "The crystal's structure or ground state is in some doubt; see the notes after the results.", "structure": {"cell": {"a": 4.534, "b": 16.693, "c": 11.898}, "sites": [["Cs", "4c", 0, 0.2558, 0.25], ["Gd", "4a", 0, 0, 0], ["Mg", "4c", 0, 0.5395, 0.25], ["Te", "4c", 0, 0.9397, 0.25], ["Te", "8f", 0, 0.3758, 0.5515]], "relaxed_in": "r²SCAN+rVV10", "starting_structure": "a calculated one, made by putting other elements into a structure from the Materials Project or the Crystallography Open Database and relaxing it with the learned potential PET-OMat"}, "values": {"refractive_index_at_long_wavelengths": 2.39, "electronic_permittivity": 5.73, "refractive_index_at_589_nm": 2.62, "refractive_index_at_589_nm_by_polarisation": {"along a": 2.71, "along b": 2.49, "along c": 2.65}, "birefringence_at_long_wavelengths": 0.124, "birefringence_at_589_nm": 0.226, "abbe_number": null, "onset_of_direct_absorption_at_1_per_μm_eV": 2.65, "onset_above_band_gap_eV": 0.26, "onset_of_direct_absorption_at_10_per_μm_eV": 2.9, "direct_absorption_at_589_nm_per_μm": 0, "efficiency_of_an_ideal_solar_cell_0.5_μm_thick_by_direct_absorption_percent": 9.0}, "ground_state": {"method": "r²SCAN+rVV10", "program": "dft", "energy_above_hull_meV_per_atom": 0, "magnetic_order": "antiferromagnetic"}, "notes_on_the_results": {"notes": ["Every transition is moved up by 0.49 eV, which makes the least direct gap 2.52 eV, as in HSE06. The band gap in HSE06 is 2.39 eV, and without phonons nothing is absorbed between the two.", "The transition across r²SCAN+rVV10's least direct gap is forbidden or nearly so: its Kane energy 2|p|²/m is under 0.01 eV. The first transition at that point whose mean Kane energy is 1 eV or more lies 0.67 eV higher.", "Some polarisation reaches 1 per μm at 2.62 eV, and at 2.75 eV all of them do, a spread of 0.12 eV. By axis, it is first reached at 2.62 eV along a, 2.75 eV along b and 2.69 eV along c.", "Up to 10 eV, the mean ε₂, smoothed by 0.1 eV, has peaks of 6.4 at 4.4 eV and 9.0 at 5.8 eV.", "The mean index rises by 0.2803 from 656 to 486 nm, for an Abbe number of 5.8, which doesn't count, since the crystal absorbs at or near those wavelengths.", "Sunlight (AM1.5G) offers 7.7 mA/cm² above the band gap of 2.39 eV, of which a film 500 nm thick on a mirror, with no reflection at its front, absorbs 4.7 by direct transitions. With only the radiative loss of a perfect absorber with that gap, a film's efficiency would be 9.0%.", "The remaining notes are on the crystal's structure and ground state.", "The ground state's band edges weren't searched for again with spin–orbit coupling, so its gap with that may be too wide."]}, "run_times": {"this_property": ["HSE06 single point with band energies (24 atoms, 8 k-points, bands at 4 k-points, spin-polarised): 62 s on 32 vCPUs (Intel Xeon).", "PBEsol+U single point (24 atoms, 4 k-points, spin-polarised): 25 s on 4 vCPUs (Intel Xeon).", "HSE06 single point (24 atoms, 8 k-points, spin-polarised): 38 s on 32 vCPUs (Intel Xeon).", "r²SCAN+rVV10 single point with independent-particle optics (24 atoms, 48 k-points, 369 bands, k·p interpolation between the k-points, spin-polarised): 8.8 min on 16 vCPUs (Intel Xeon).", "r²SCAN+rVV10 single point with independent-particle optics (24 atoms, 48 k-points, 1 k-point for the optics, 98 empty bands, spin-polarised): 4.2 min on 16 vCPUs (Intel Xeon).", "Together these used 4.4 vCPU-hours."]}}